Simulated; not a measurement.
{"material": "A free film of anatase (I4₁/amd) TiO2 with (101) faces, 6 layers of cations thick, in a 2×1 cell, at its crystal's own lattice, bare, doped with 1 × (1 Hf for Ti) in the cell", "series": ["A free film of anatase (I4₁/amd) TiO2 with (101) faces, 6 layers of cations thick, in a 2×1 cell, at its crystal's own lattice, bare, doped with 1 × (a dopant's neutral group) in the cell. What changes is the dopant.", "A free film of TiO2, 6 layers of cations thick, with 4 in each, at its crystal's own lattice, doped with 1 × (1 Hf for Ti) in the cell. What changes is the phase and its face."], "method": "Plane-wave PAW DFT in VASP 6.6.1, with static nuclei and a 600 eV cutoff, on a neutral periodic film of Ti23HfO48 with 14 Å of vacuum and a dipole correction. It was cut from the crystal's r²SCAN+rVV10 structure (indexed on a cell of 3.775, 3.775 and 9.530 Å at 90.0°, 90.0° and 90.0°), with a face of 7.549 × 5.462 Å at 69.8°. Energies are on a 1×3 k-mesh that is shifted off Γ. Levels are on a 2×2 one with Γ, which can miss a band's edge, and so are HSE06's energies, as differences from r²SCAN+rVV10's. One-shot HSE06 is HSE06's energy and levels on r²SCAN+rVV10's orbitals, without self-consistency. There is no vibrational energy, substrate or electrode. The cell has 24 cation sites, 4 in each layer, so the dopants aren't dilute. At each depth the learned potential PET-MAD, with an electrostatic term of ours, searched their sites and surroundings, from the undoped film's r²SCAN+rVV10 structure. The dopants stay in the named layers of cations, or for an anion beside them, and anything that only balances their charge may lie about a layer further. The middle is only 2 layers under a face's, so it isn't the bulk. It is both central layers, which dopants may share, so the sign of the vacuum's step there can depend on which the search took. r²SCAN+rVV10 relaxed the lowest few, with every atom free and steps from PET-MAD, and the other functionals' values are single points on the lowest that keeps the phase, or failing that the lowest. For the solution energy the undoped film takes up 1 cation of monoclinic HfO2 and gives off 1 cation of rutile TiO2. By our own mark, a doped film keeps its phase if the bonds of the half of its cations that lie furthest from the dopants are, as vectors, within 0.16 Å of the undoped film's on average.", "known_errors": ["r²SCAN+rVV10's segregation energies, against 4 estimated from annealed surfaces (Y in ZrO2 and Al2O3, Ca in MgO and Mg in Al2O3): 143% off on average (our mark is 50%), and 3 are too large in size; 4 of 4 have the right sign. This missed our marks. Their trends across dopants, and the solution energies, are unchecked.", "The crystals' ionisation energies in HSE06, one-shot or self-consistent, against 9 from photoemission on oxides and GaN: 7% off on average (our mark is 10%), and 3 are too large in size; the changes between them are 71% off (mark 50%), and 24 of 27 go the right way. This missed our marks.", "A search with twice the effort, from another seed, found a lower form, by over 0.05 eV a cell, in 3 of 35 of the dopants' depths that keep their phase. The largest gain was 1.05 eV a cell, or 70% of their mean solution energy.", "In PBEsol, Quantum ESPRESSO's energies for each area differ from VASP's by 1.1% on average, in 82 of our bare films.", "On average over the 83 of our bare TiO2 films that had both, one-shot HSE06 differs from self-consistent HSE06 by 1.2% in the energy for each area, -0.04 eV (-0.4%) in the ionisation energy and +0.40 eV (+10.1%) in the gap.", "All these functionals put the anatase, brookite and α-PbO₂-type crystals under rutile, but calorimetry has the first two 27 and 7 meV per cation over it (Ranade et al., 2002), so comparisons of TiO2's phases are biased against rutile.", "A dopant's own empty level may be further off. One-shot gaps are wider than self-consistent ones by 10% in TiO2, 32% in CeO2, and within 5% of them in our other compounds that had both.", "A doped film often has several nearly tied forms, and which is lowest can change the vacuum's step by 1 eV, or as much as its whole size."], "thickness_at_the_crystal's_density_nm": 2.11, "segregation_energy_eV_per_Hf": {"about": "The film's energy with the dopants there, over that with them in its middle.", "in the top layer": {"r²SCAN+rVV10": -0.052, "r²SCAN": -0.056, "PBEsol": -0.06, "LDA": -0.082, "one-shot HSE06": -0.082, "methods_agree_on_the_sign": "yes"}, "in the second layer": {"r²SCAN+rVV10": -0.043, "r²SCAN": -0.043, "PBEsol": -0.042, "LDA": -0.046, "one-shot HSE06": -0.048, "methods_agree_on_the_sign": "yes"}}, "about_the_edges": "Against the vacuum beside each face. The film's own edges are its last filled and first empty levels, wherever in the film they lie.", "the_undoped_film's_own_edges_eV": {"r²SCAN+rVV10": {"top": {"ionisation_energy": 7.69, "electron_affinity": 5.09}, "bottom": {"ionisation_energy": 7.7, "electron_affinity": 5.1}, "gap": 2.6}, "one-shot HSE06": {"top": {"ionisation_energy": 8.38, "electron_affinity": 4.27}, "bottom": {"ionisation_energy": 8.39, "electron_affinity": 4.28}, "gap": 4.11}}, "about_the_sites": "Coordinations are Hoppe's effective ones, with their weighted bond lengths, and charges are Bader's.", "with_the_dopants": {"in the top layer": {"search": "PET-MAD relaxed 177 starts, of which 0 left the phase, and r²SCAN+rVV10 relaxed 2. Of PET-MAD's starts, 3 came from the forms that like dopants or hosts take. The others ended +0.33 eV from this one.", "r²SCAN+rVV10_change_in_the_bonds_far_from_them_A": 0.01, "that_change_in_each_layer_from_the_top_A": [0.1, 0.04, 0.02, 0.01, 0.0, 0.0], "solution_energy_eV_per_Hf": {"r²SCAN+rVV10": 0.486, "r²SCAN": 0.455, "PBEsol": 0.462, "LDA": 0.437, "one-shot HSE06": 0.38, "methods_agree_on_the_sign": "yes"}, "change_from_the_undoped_film_in_the_top's_vacuum_over_the_bottom's_eV": {"r²SCAN+rVV10": 0.16, "r²SCAN": 0.16, "PBEsol": 0.15, "LDA": 0.14}, "the_film's_own_edges_eV": {"r²SCAN+rVV10": {"top": {"ionisation_energy": 7.85, "electron_affinity": 5.23}, "bottom": {"ionisation_energy": 7.7, "electron_affinity": 5.08}, "gap": 2.62}, "one-shot HSE06": {"top": {"ionisation_energy": 8.54, "electron_affinity": 4.42}, "bottom": {"ionisation_energy": 8.4, "electron_affinity": 4.27}, "gap": 4.13}}, "r²SCAN+rVV10_sites": [{"what": "Hf", "depth_under_the_top_layer_A": 0.36, "coordination": 5.9, "bond_A": 2.05, "bader_charge_e": 2.61}]}, "in the second layer": {"search": "PET-MAD relaxed 177 starts, of which 0 left the phase, and r²SCAN+rVV10 relaxed 2. Of PET-MAD's starts, 3 came from the forms that like dopants or hosts take. The others ended +0.15 eV from this one.", "r²SCAN+rVV10_change_in_the_bonds_far_from_them_A": 0.01, "that_change_in_each_layer_from_the_top_A": [0.02, 0.08, 0.04, 0.02, 0.01, 0.0], "solution_energy_eV_per_Hf": {"r²SCAN+rVV10": 0.495, "r²SCAN": 0.468, "PBEsol": 0.481, "LDA": 0.473, "one-shot HSE06": 0.414, "methods_agree_on_the_sign": "yes"}, "change_from_the_undoped_film_in_the_top's_vacuum_over_the_bottom's_eV": {"r²SCAN+rVV10": 0.1, "r²SCAN": 0.1, "PBEsol": 0.1, "LDA": 0.1}, "the_film's_own_edges_eV": {"r²SCAN+rVV10": {"top": {"ionisation_energy": 7.78, "electron_affinity": 5.14}, "bottom": {"ionisation_energy": 7.69, "electron_affinity": 5.04}, "gap": 2.64}, "one-shot HSE06": {"top": {"ionisation_energy": 8.47, "electron_affinity": 4.31}, "bottom": {"ionisation_energy": 8.38, "electron_affinity": 4.22}, "gap": 4.16}}, "r²SCAN+rVV10_sites": [{"what": "Hf", "depth_under_the_top_layer_A": 3.97, "coordination": 5.9, "bond_A": 2.043, "bader_charge_e": 2.63}]}, "in the middle": {"search": "PET-MAD relaxed 177 starts, of which 0 left the phase, and r²SCAN+rVV10 relaxed 2. Of PET-MAD's starts, 3 came from the forms that like dopants or hosts take. The others ended +0.04 eV from this one.", "r²SCAN+rVV10_change_in_the_bonds_far_from_them_A": 0.01, "that_change_in_each_layer_from_the_top_A": [0.0, 0.01, 0.08, 0.04, 0.02, 0.01], "solution_energy_eV_per_Hf": {"r²SCAN+rVV10": 0.538, "r²SCAN": 0.51, "PBEsol": 0.522, "LDA": 0.519, "one-shot HSE06": 0.462, "methods_agree_on_the_sign": "yes"}, "change_from_the_undoped_film_in_the_top's_vacuum_over_the_bottom's_eV": {"r²SCAN+rVV10": 0.08, "r²SCAN": 0.08, "PBEsol": 0.08, "LDA": 0.08}, "the_film's_own_edges_eV": {"r²SCAN+rVV10": {"top": {"ionisation_energy": 7.73, "electron_affinity": 5.08}, "bottom": {"ionisation_energy": 7.66, "electron_affinity": 5.01}, "gap": 2.65}, "one-shot HSE06": {"top": {"ionisation_energy": 8.42, "electron_affinity": 4.26}, "bottom": {"ionisation_energy": 8.35, "electron_affinity": 4.18}, "gap": 4.16}}, "r²SCAN+rVV10_sites": [{"what": "Hf", "depth_under_the_top_layer_A": 7.5, "coordination": 6.0, "bond_A": 2.039, "bader_charge_e": 2.63}]}}, "r²SCAN+rVV10_structure_with_the_dopants_in_the_top_layer": {"cell_A": [[7.549, 0.0, 0.0], [1.887, 5.125, 0.0], [0.0, 0.0, 34.0]], "fractional_positions": {"O": "0.6758 0.2950 0.7935; 0.1715 0.3210 0.7914; 0.0270 0.9000 0.7746; 0.5212 0.9054 0.7741; 0.8534 0.6210 0.7489; 0.3328 0.6324 0.7469; 0.2044 0.1793 0.7218; 0.7107 0.1593 0.7210; 0.0962 0.6049 0.6875; 0.6022 0.6001 0.6862; 0.4556 0.1758 0.6616; 0.9561 0.1767 0.6614; 0.2779 0.8887 0.6445; 0.7772 0.8894 0.6433; 0.1368 0.4575 0.6181; 0.6348 0.4554 0.6174; 0.0302 0.8829 0.5841; 0.5279 0.8828 0.5839; 0.8865 0.4543 0.5579; 0.3859 0.4546 0.5576; 0.2083 0.1661 0.5410; 0.7084 0.1657 0.5410; 0.0653 0.7367 0.5148; 0.5661 0.7369 0.5146; 0.9594 0.1625 0.4810; 0.4591 0.1627 0.4809; 0.3164 0.7341 0.4546; 0.8165 0.7342 0.4546; 0.1388 0.4448 0.4381; 0.6388 0.4448 0.4381; 0.9956 0.0180 0.4116; 0.4954 0.0182 0.4116; 0.8886 0.4454 0.3783; 0.3886 0.4456 0.3782; 0.7452 0.0197 0.3515; 0.2451 0.0197 0.3515; 0.0680 0.7282 0.3353; 0.5680 0.7283 0.3353; 0.9231 0.3079 0.3081; 0.4231 0.3079 0.3081; 0.8136 0.7464 0.2762; 0.3135 0.7464 0.2762; 0.6721 0.3125 0.2478; 0.1721 0.3125 0.2478; 0.4929 0.0292 0.2256; 0.9929 0.0292 0.2256; 0.8459 0.6174 0.2065; 0.3459 0.6174 0.2065", "Ti": "0.7541 0.9945 0.7680; 0.2464 0.0054 0.7673; 0.1154 0.5416 0.7489; 0.1849 0.2590 0.6643; 0.6870 0.2518 0.6632; 0.0474 0.8135 0.6418; 0.5449 0.8156 0.6404; 0.1172 0.5305 0.5613; 0.6179 0.5279 0.5609; 0.9776 0.0910 0.5379; 0.4762 0.0923 0.5374; 0.0479 0.8078 0.4580; 0.5482 0.8071 0.4579; 0.9079 0.3688 0.4350; 0.4075 0.3695 0.4348; 0.9771 0.0922 0.3541; 0.4771 0.0920 0.3541; 0.8378 0.6489 0.3330; 0.3377 0.6492 0.3329; 0.9034 0.3874 0.2481; 0.4034 0.3874 0.2481; 0.7679 0.9294 0.2319; 0.2679 0.9294 0.2319", "Hf": "0.6142 0.5382 0.7472"}}, "run_times": ["a crystal's r²SCAN+rVV10 relaxation in VASP, with steps from PET-MAD, 2 runs (6 atoms): 218 to 370 s each on 8 vCPUs (AMD EPYC, Intel Xeon).", "a search of the faces with the learned potential PET-MAD, 4 runs (36 to 72 atoms): 168 to 471 s each on 16 vCPUs (AMD EPYC, Intel Xeon).", "a film's r²SCAN+rVV10 relaxation in VASP, with steps from PET-MAD (36 atoms): 1,035 s on 16 vCPUs (AMD EPYC).", "a film's r²SCAN+rVV10 relaxation in VASP, with steps from PET-MAD, 8 runs (72 atoms): 795 to 4,288 s each on 32 vCPUs (AMD EPYC, Intel Xeon).", "a search of the dopants' sites with the learned potential PET-MAD, 6 runs (72 atoms): 104 to 227 s each on 32 vCPUs (AMD EPYC, Intel Xeon).", "a search of the dopants' sites with the learned potential PET-MAD, 3 runs (72 atoms): 78 to 142 s each on 8 vCPUs (AMD EPYC).", "a film's single points in VASP, in r²SCAN+rVV10, r²SCAN, PBEsol and the LDA, with Bader's charges by critic2, 4 runs (72 atoms): 1,725 to 2,846 s each on 32 vCPUs (AMD EPYC, Intel Xeon).", "a film's one-shot HSE06 single point in VASP, after one in r²SCAN+rVV10, 4 runs (72 atoms): 1,336 to 1,653 s each on 32 vCPUs (AMD EPYC, Intel Xeon).", "a crystal's single points in VASP, in r²SCAN+rVV10, r²SCAN, PBEsol and the LDA, with Bader's charges by critic2, 2 runs (6 to 12 atoms): 170 to 192 s each on 8 vCPUs (AMD EPYC).", "a crystal's one-shot HSE06 single point in VASP, after one in r²SCAN+rVV10, 3 runs (6 to 12 atoms): 135 to 351 s each on 8 vCPUs (AMD EPYC, Intel Xeon).", "a crystal's r²SCAN+rVV10 relaxation in VASP, with steps from PET-MAD (12 atoms): 473 s on 16 vCPUs (AMD EPYC).", "a crystal's single points in VASP, in r²SCAN+rVV10, r²SCAN, PBEsol and the LDA, with Bader's charges by critic2 (12 atoms): 176 s on 16 vCPUs (AMD EPYC)."]}